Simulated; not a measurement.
{"formula": "SrRuO3", "space_group": "I4/mcm", "property": "vacancy", "of": {"defect": "Ru vacancy", "charge": 0}, "method": {"name": "r²SCAN supercell, relaxed in a fixed cell", "program": "dft", "known_error": "In 25 pure metals the vacancy's energy was 0.3 eV from the measured one on average and up to 1.1 eV off; no alloy or metallic compound was checked, and of magnetic compounds only two oxides, whose O vacancies were 0.3 and 0.9 eV too high."}, "notes": ["The remaining notes are on the crystal's structure and ground state.", "A real form can lie above another if it is made at high pressure or temperature. DFT can also misrank two forms, as r²SCAN puts rutile above anatase, and hcp Co above bcc.", "Without a U, r²SCAN can turn an insulating oxide or halide with moments into a metal.", "r²SCAN can give a metal moments that are too large, or that the real one lacks, and can choose the wrong order."], "caution": "The crystal's structure or ground state is in some doubt; see the notes after the results.", "structure": {"cell": {"a": 5.519, "c": 7.965}, "sites": [["Sr", "4b", 0, 0.5, 0.25], ["Ru", "4c", 0, 0, 0], ["O", "4a", 0, 0, 0.25], ["O", "8h", 0.2059, 0.7059, 0]], "relaxed_in": "r²SCAN", "starting_structure": "a calculated one from the Materials Project"}, "values": {"formation_energy_with_its_atom_put_in_its_element_eV": null, "element_as": null, "change_of_net_moment_muB": null}, "ground_state": {"method": "r²SCAN", "program": "dft", "energy_above_hull_meV_per_atom": 6, "magnetic_order": "ferromagnetic"}, "notes_on_the_results": {"notes": ["Its energy isn't settled. The electrons or holes that it frees crowd the bands of so small a supercell, which can make its energy far too high. In a supercell of 60 atoms that repeats every 9.6 Å, the calculation gave 1.35 eV for the vacancy, against hcp Ru (space group P6_3/mmc). The vacancy is set against the supercell relaxed without it, which lies 0.08 eV under the undistorted crystal. The cell's net moment changed by +1.90 μB. A lone vacancy's energy in this crystal may be very different, so nothing here counts as a value. A learned potential (PET-OMat) finds the crystal itself ready to distort, as DFT does, so DFT started from the undistorted crystal. Other minima weren't looked for, and one may be lower.", "The remaining notes are on the crystal's structure and ground state.", "The crystal lies 6 meV per atom above another structure of this formula, one from the Materials Project in space group Pnma.", "The Ru ions lie on a symmetry axis and, by a rough count from the net moment, may have their d level partly filled, and no run started from a Jahn–Teller distortion that alternates from ion to ion. So r²SCAN could have missed a gap that needs such a distortion, or an order of the orbitals or charges.", "The ground state leaves out spin–orbit coupling, which is strong on Ru, and can change or remove the moments, and with them the order and any gap."]}, "run_times": {"this_property": ["The learned potential PET-OMat, relaxations of a supercell with a vacancy (59 atoms, 1 defect position): 52 s on 16 vCPUs (Intel Xeon).", "r²SCAN relaxation in a fixed cell, 2 runs (3×3×3 k-mesh, spin-polarised): 92 s (59 atoms, 6 steps) and 2.3 min (60 atoms, 5 steps) on 16 vCPUs (AMD EPYC).", "r²SCAN single point, 3 runs (spin-polarised): from 33 s (10 atoms, 1,296 k-points) to 6.2 min (59 atoms, 216 k-points) on 16 vCPUs (AMD EPYC), summing to 13 min.", "r²SCAN single point (10 atoms, 162 k-points, spin-polarised): 21 s on 4 vCPUs (AMD EPYC).", "Together these used 4.7 vCPU-hours.", "Its runs, timed or not, include those on the perfect crystal, but not any shared ones behind its element's energy."]}}